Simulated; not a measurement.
{"formula": "Pd2ZrIn", "space_group": "Fm-3m", "property": "relaxed structure and ground state", "method": {"name": "HSEsol", "program": "dft", "in_general": "The crystal is relaxed with density functional theory in a plane-wave PAW code, using HSEsol, a hybrid of PBEsol with a quarter of exact exchange at short range, with spin. DFT starts from a learned potential's guess (PET-MAD or PET-OMat) where that lies near the starting structure, and from the starting structure too where the guess goes far. A few collinear magnetic orders are tried wherever a moment survives, and the relaxation keeps the starting symmetry unless such an order lowers it. All this is at 0 K, for perfectly ordered crystals, without zero-point energy, spin–orbit coupling, a Hubbard U or long-range dispersion forces. Here r²SCAN relaxes each crystal first and searches its magnetic orders. HSEsol then relaxes it again on a coarser k-mesh, and its energy is corrected to the usual mesh by the change that r²SCAN shows between the two. In HSE06, where we tested it, that leaves an error of about 2 meV per atom in an insulator, and up to 20 in a metal. Where both functionals give a crystal no moments and a gap of over 0.15 eV, and r²SCAN shows that the coarser mesh displaces its structure, that is corrected in the same way.", "caveats": ["HSEsol keeps HSE06's screening length, which HSE06's authors chose partly by its agreement with 13 solids' measured band gaps."]}, "notes": ["HSEsol began from r²SCAN's result, and ran on a coarser k-mesh. Its energy is corrected to the usual mesh by the change that r²SCAN shows between the two, which in a metal leaves it uncertain by 5 to 20 meV per atom."], "structure": {"cell": {"a": 6.515}, "sites": [["Pd", "8c", 0.25, 0.25, 0.25], ["Zr", "4a", 0, 0, 0], ["In", "4b", 0.5, 0.5, 0.5]], "relaxed_in": "HSEsol", "starting_structure": "a calculated one from the Materials Cloud three-dimensional crystals database, as copied in the data set Massive Atomic Diversity", "before_relaxation": {"space_group": "Fm-3m", "cell": {"a": 6.531}, "sites": [["Pd", "8c", 0.25, 0.25, 0.25], ["Zr", "4a", 0, 0, 0], ["In", "4b", 0.5, 0.5, 0.5]]}}, "values": {"volume_Å3_per_atom": 17.29, "density_g_per_cm3": 10.06, "formation_energy_eV_per_atom": -0.882, "band_gap_eV": 0.0, "magnetic_order": "none"}, "notes_on_the_results": {"notes": ["Relaxed Pd₂ZrIn: space group Fm-3m, 4 atoms in the primitive cell, 17.29 Å³ per atom, 10.06 g/cm³", "Neighbours: Pd has 4 In at 2.82 Å, 4 Zr at 2.82 Å and 6 Pd at 3.26 Å. Zr has 8 Pd at 2.82 Å and 6 In at 3.26 Å. In has 8 Pd at 2.82 Å and 6 Zr at 3.26 Å.", "Formation energy: −0.882 eV per atom, from fcc Pd (space group Fm-3m, ferromagnetic in the lowest state that our search found in HSEsol, unlike the real metal), ω-Zr (space group P6/mmm; HSEsol puts this form 12 meV per atom lower than hcp Zr) and tetragonal In (space group I4/mmm).", "Magnetism: no moments. No lower state with moments came from a search in r²SCAN, or from a start with high spins in HSEsol.", "r²SCAN had relaxed the crystal to 17.81 Å³ per atom.", "Band gap (HSEsol): none, so it is a metal."]}, "run_times": {"this_calculation": ["r²SCAN single point, 10 runs: from 3 s (4 atoms, 7×7×7 k-mesh) to 14 s (8 atoms, 256 k-points, spin-polarised, light settings) on 4 vCPUs (AMD EPYC), summing to 72 s.", "r²SCAN relaxation, 2 runs (4 atoms, 4 steps): 7 s (8×8×8 k-mesh) and 15 s (14×14×14 k-mesh) on 4 vCPUs (AMD EPYC).", "HSEsol single point, 3 runs (4 atoms, 7×7×7 k-mesh): from 24 s (spin-polarised) to 39 s on 16 vCPUs (AMD EPYC), summing to 89 s.", "HSEsol relaxation (4 atoms, 7×7×7 k-mesh, 5 steps): 73 s on 16 vCPUs (AMD EPYC).", "Together these used 49 vCPU-minutes."]}}